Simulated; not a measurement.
{"formula": "K5TcO6", "space_group": "C2/m", "property": "relaxed structure and formation energy", "method": {"name": "r²SCAN", "program": "dft", "known_error": "On oxides and halides in our tests, it missed measured formation enthalpies by 0.07 eV per atom and volumes by 1% on average. Its competing phases and elements may have used any of our builds. Put on one zero, their energies agreed within 0.13 meV per atom in nine of ten, but about one magnetic run in fifty ended in another state."}, "notes": ["A learned potential took the relaxation's first steps, and DFT finished it. No distortion of lower symmetry was looked for, except any that an order of spins or orbitals brings, so the crystal may be unstable against one.", "The hull is built from a list of measured and predicted phases of these elements, in the same method. Most of those were relaxed by a learned potential and then loosely by DFT, which in a few left the potential's cell as it was.", "In our tests the cohesive energies of 22 transition metals missed by 0.4 eV per atom on average, and a compound carries its elements' errors in proportion.", "The density takes Tc's mass number as 98.", "A label such as K1 counts that element's sites, in the structure's order.", "The formation energy is relative to bcc K, hcp Tc and O₂ molecules.", "Our list of phases has no other structure of this formula, so none was compared.", "Technetium has no stable isotope, so this crystal is radioactive.", "The gap in r²SCAN is typically 20 to 30% too narrow, by our tests."], "structure": {"cell": {"a": 6.319, "b": 10.827, "c": 6.153, "beta": 110.63}, "sites": [["K", "2a", 0, 0, 0], ["K", "4g", 0, 0.3326, 0], ["K", "4h", 0, 0.1664, 0.5], ["Tc", "2d", 0, 0.5, 0.5], ["O", "4i", 0.319, 0, 0.6876], ["O", "8j", 0.1874, 0.376, 0.6927]], "relaxed_in": "r²SCAN", "before_relaxation": {"source": "a calculated one from the Open Quantum Materials Database", "space_group": "C2/m", "cell": {"a": 6.287, "b": 10.801, "c": 6.135, "beta": 110.49}, "sites": [["K", "2a", 0, 0, 0], ["K", "4g", 0, 0.3315, 0], ["K", "4h", 0, 0.1666, 0.5], ["Tc", "2d", 0, 0.5, 0.5], ["O", "4i", 0.3151, 0, 0.6903], ["O", "8j", 0.1906, 0.3738, 0.6961]]}}, "values": {"formation_energy_eV_per_atom": -1.678, "energy_above_hull_meV_per_atom": 0, "cohesive_energy_eV_per_atom": 3.97, "band_gap_eV": 1.95, "gap_is_direct": false, "least_direct_gap_eV": 1.98, "density_g_per_cm3": 3.28, "volume_Å3_per_atom": 16.41, "magnetic_order": "none", "dimensions_of_bonding": 3, "is_polar": false, "nearest_neighbours_Å": {"Tc–O": 1.89, "K–O": 2.58}, "neighbours": {"K1": "6 O (4 at 2.58 and 2 at 3.24 Å)", "K2": "6 O (4 at 2.60 and 2 at 3.15 Å)", "K3": "6 O (2 at 2.64, 2 at 2.65 and 2 at 2.68 Å)", "Tc": "6 O (2 at 1.89 and 4 at 1.90 Å) [TcO₆ octahedron]", "O1": "1 Tc at 1.89 Å and 5 K (2 at 2.60, 2 at 2.65 and 1 at 3.24 Å)", "O2": "1 Tc at 1.90 Å and 5 K (4 at 2.58 to 2.68 and 1 at 3.15 Å)"}, "shortest_distances_of_other_pairs_Å": {"K–K": 3.55, "K–Tc": 3.55}, "lowest_mixture_of_other_formulas": [{"formula": "K3TcO5", "space_group": "P3_121", "share_of_atoms": 0.75, "formation_energy_eV_per_atom": -1.812, "structure_is_by_analogy": true}, {"formula": "K2O", "space_group": "Fm-3m", "share_of_atoms": 0.25, "formation_energy_eV_per_atom": -1.167, "structure_is_from": "the Materials Project"}], "energy_above_that_mixture_meV_per_atom": -27}, "notes_on_the_results": {"notes": ["The relaxed crystal is itself among the listed phases, one from OQMD.", "No moments survive from a start with parallel spins.", "The band gap is indirect, from the zone-boundary point k = (0, 1, 0.5) to the zone-boundary point k = (0, 1, 0). The least direct gap lies at the zone-boundary point k = (0.5, 0.5, −0.5). Here k is in the reciprocal axes of the conventional cell."]}, "run_times": {"relaxation_and_ground_state": ["The learned potential PET-MAD, first guess at the structure, which DFT may not use (12 atoms): 12 s on 4 vCPUs (Intel Xeon).", "r²SCAN single point, 2 runs (12 atoms): 26 s (60 k-points, spin-polarised) and 34 s (6×6×6 k-mesh) on 4 vCPUs (Intel Xeon).", "r²SCAN relaxation (12 atoms, 60 k-points, 5 steps): 6 s on 16 vCPUs (AMD EPYC).", "r²SCAN single point with band energies (12 atoms, 60 k-points, bands at 106 k-points): 6 s on 16 vCPUs (AMD EPYC).", "r²SCAN single point with band energies (12 atoms, 60 k-points, bands at 62 k-points): 26 s on 4 vCPUs (Intel Xeon).", "Together these used 9.7 vCPU-minutes."]}}